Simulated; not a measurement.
{"formula": "Ho(TeO3)Cl", "space_group": "Pnma", "property": "surface energy and band edges", "of": {"face": "(0 0 1)", "termination": "Cl, with O at 0.18 Å beneath it as cut"}, "method": {"name": "r²SCAN on a slab, with HSE06 for the band edges that are marked so", "program": "our DFT code", "known_error": "In our tests on ten faces, ionisation energies were on average 0.4 eV off in HSE06 and 0.8 in r²SCAN, and up to 1.1 and 1.7 too low (MgO), and seven faces' affinities 0.3 and 0.4 eV off on average, and up to 0.9 and 1.2; the surface energy is untested."}, "notes": ["The band edges are the crystal's own, and leave out the face's states in the gap.", "The cut breaks 3.9 Ho–Cl (2.76 Å) and 3.9 Te–O (1.85 Å) bonds per nm², for the two new faces together.", "The band edges leave out the 4f levels of Ho, which may really lie in the gap and set the ionisation energy or the affinity.", "The slab is bare and stoichiometric. A learned potential (PET-OMat) chose its cut and starting positions, from which r²SCAN relaxed it, with its middle held. A reconstruction may have been missed.", "The values leave out spin–orbit coupling.", "The remaining notes are on the crystal's structure and ground state.", "Ho is calculated as trivalent, with its 4f electrons held in the core, so their moment and levels are left out. Its PAW file is pslibrary's, regenerated with an added f projector that was set by agreement with VASP.", "The gap in r²SCAN is usually too narrow, but the 4f levels that are left out, above all Pr's and Tb's, can really lie inside a wide gap, and make the real one narrower still.", "The ground state's values with spin–orbit coupling are our DFT code's without it, plus the changes that VASP finds in r²SCAN, since our DFT code can't add it with our PAW files that hold 4f electrons in the core."], "caution": "Some of these results are doubtful; see the notes after them.", "values": {"surface_energy_J_per_m2": 0.74, "ionisation_energy_eV": 7.19, "electron_affinity_eV": 2.79, "ionisation_energy_hse06_eV": 7.72, "electron_affinity_hse06_eV": 2.42, "gap_at_face_eV": 3.17, "filled_surface_states_above_valence_top_eV": 0.99, "empty_surface_states_below_conduction_bottom_eV": 0.23, "tensile_surface_stress_averaged_over_directions_N_per_m": 1.5, "outer_atoms_move_out_from_slab_middle_A": {"Cl": {"least": 0.26, "greatest": 0.46}}}, "structure": {"cell": {"a": 7.381, "b": 6.936, "c": 9.04}, "sites": [["Ho", "4c", 0.0914, 0.25, 0.0362], ["Te", "4c", 0.1857, 0.25, 0.6306], ["Cl", "4c", 0.4239, 0.25, 0.1904], ["O", "4c", 0.2407, 0.25, 0.8299], ["O", "8d", 0.143, 0.5663, 0.0667]], "relaxed_in": "r²SCAN", "starting_structure": "a measured one from the Crystallography Open Database", "slab": {"atoms": 144, "thickness_A": 27.1, "surface_cell": {"a": 6.94, "b": 14.76, "gamma": 90.0}}}, "ground_state": {"method": "r²SCAN", "program": "our DFT code", "energy_above_hull_meV_per_atom": 0, "magnetic_order_without_4f_moments": "none"}, "notes_on_the_results": {"notes": ["Relaxing forms new Te–O bonds of 1.79 Å in place of severed ones, and doubles the face's cell.", "It moves O atoms by up to 2.8 Å, so the values are of a face that has rearranged, and may no longer end as it was cut."]}, "run_times": {"this_property": ["The learned potential PET-OMat, first guess at the structure, which DFT may not use (24 atoms): 9 s on 4 vCPUs (Intel Xeon).", "The learned potential PET-OMat, screening and relaxations of candidate slabs, 3 runs (at most 128 atoms): from 2.9 min (1 face) to 10 min (13 faces) on 16 vCPUs (Intel Xeon), summing to 16 min.", "Our DFT code, r²SCAN relaxation in a fixed cell, 6 runs (6 k-points, cell with vacuum): from 27 s (48 atoms, 6 steps) to 3.0 min (144 atoms, 8 steps) on 16 vCPUs (AMD EPYC), summing to 8.4 min.", "Our DFT code, r²SCAN single point, 9 runs: from 13 s (48 atoms, 18 k-points) to 1.9 min (144 atoms, 6 k-points, cell with vacuum) on 16 vCPUs (AMD EPYC), summing to 4.9 min.", "Our DFT code, r²SCAN single point, 3 runs: from 16 s (24 atoms, 36 k-points) to 41 s (48 atoms, 4 k-points, cell with vacuum) on 4 vCPUs (AMD EPYC), summing to 75 s.", "Our DFT code, r²SCAN single point with band energies, 3 runs (cell with vacuum): from 41 s (72 atoms, 9 k-points, bands at 14 k-points) to 5.5 min (144 atoms, 6 k-points, bands at 17 k-points) on 16 vCPUs (AMD EPYC), summing to 7.0 min.", "Our DFT code, r²SCAN single point with band energies, 2 runs (24 atoms, bands at 1 k-point): 11 s (3×3×3 k-mesh) and 12 s (18 k-points) on 4 vCPUs (AMD EPYC).", "Our DFT code, HSE06 single point with band energies (24 atoms, 18 k-points, bands at 3 k-points): 2.6 min on 16 vCPUs (AMD EPYC).", "Our DFT code, HSE06 single point, 2 runs (48 atoms, 4 k-points, cell with vacuum): 22 to 84 min each on 16 vCPUs (AMD EPYC).", "Our DFT code, HSE06 single point (96 atoms, 2 k-points, cell with vacuum): 24 min on 32 vCPUs (AMD EPYC).", "Together these used 52 vCPU-hours.", "These runs were for 3 cuts of its faces together."]}}